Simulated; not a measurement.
{"formula": "BiMgNi2O6", "space_group": "R3", "property": "magnetocrystalline anisotropy and orbital moments", "method": {"name": "r²SCAN with spin–orbit coupling, by second variation with a local stand-in for r²SCAN's exchange–correlation kernel in the spins' response", "program": "dft", "known_error": "On 20 ferromagnetic metals in our tests, given their measured structures and orders, it had the measured easy direction for 15 and the anisotropy constant within a factor of two for 10, but another order can reverse its sign."}, "notes": ["The finest k-mesh has 2,744 points, with 70 empty bands and a smearing of 0.1 eV.", "An element's sites are numbered as they come in the structure.", "The remaining notes are on the crystal's structure and ground state.", "r²SCAN+U can choose the wrong magnetic order, or give one to a crystal that really has none."], "caution": "The crystal's structure or ground state is in some doubt; see the notes after the results.", "structure": {"cell": {"a": 5.181, "c": 13.877}, "sites": [["Bi", "3a", 0, 0, 0], ["Mg", "3a", 0, 0, 0.4981], ["Ni", "3a", 0, 0, 0.2035], ["Ni", "3a", 0, 0, 0.7044], ["O", "9b", 0.0428, 0.6879, 0.7743], ["O", "9b", 0.0483, 0.3585, 0.2738]], "relaxed_in": "r²SCAN+U (U = 2.4 eV on Ni)", "starting_structure": "a calculated one from the Alexandria database"}, "values": {"anisotropy_constant_MJ_per_m3": null}, "ground_state": {"method": "r²SCAN+U", "program": "dft", "energy_above_hull_meV_per_atom": 31, "magnetic_order": "ferromagnetic"}, "notes_on_the_results": {"notes": ["None of the figures below is given as a value, since it is an oxide or a halide that comes out as a metal, which is often false and then spoils the anisotropy.", "Spin–orbit coupling is added to the collinear state by second variation. In r²SCAN the spin moments within atomic spheres are Ni1 1.32, Ni2 1.30, O1 0.05, O2 0.04 μB. This calculation leaves out the U, so its moments and gap differ from the ground state's. The net spin moment gives μ₀M = 0.33 T.", "The spins come out lying in the plane at right angles to c. Along c they cost 0.393 meV per magnetic atom more, so K = −1.17 MJ/m³, to within about 0.05 from the k-points and their smearing.", "Orbital moments within atomic spheres, in second variation, with the spins along c and then along a, and positive where parallel to the atom's spin: Ni1 0.057 and 0.059; Ni2 0.054 and 0.057 μB.", "The remaining notes are on the crystal's structure and ground state.", "The gap depends on the magnetic order: on the k-points of the final runs in r²SCAN+U, an order with opposed spins at +6.6 meV per Ni has a gap of about 0.4 eV, where the given order has none.", "The Ni ions lie on a symmetry axis and, by a rough count from the net moment, may have their d level partly filled, and no run started from a Jahn–Teller distortion that alternates from ion to ion. So r²SCAN+U could have missed a gap that needs such a distortion, or an order of the orbitals or charges.", "The crystal comes out as a metal with its U, which suits insulators: a U favours moments, and an order of charges or orbitals that would open a gap can be missed."]}, "run_times": {"this_property": ["r²SCAN single point with force-theorem magnetic anisotropy, 2 runs (10 atoms, 7×7×7 k-mesh, spin-polarised): 52 s and 2.0 min (14×14×14 k-mesh for the non-self-consistent bands) on 16 vCPUs (Intel Xeon).", "pymatgen, Ewald sums of magnetic dipoles: 1 s on 4 vCPUs (AMD EPYC).", "Together these used 47 vCPU-minutes."]}}